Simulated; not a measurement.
{"film": "amorphous InGaZnO₄", "defect": "one added H", "method": "Plane-wave PAW DFT in VASP 6.6.1, with the potentials In_d, Ga_d_GW, Zn, O and H, at 450 eV, in a periodic amorphous cell of about 72 metal atoms, made self-consistent at the one k-point (¼, ¼, ¼). Each run begins with a rough one in PBEsol, which in a charged cell gives a BRMIX warning, as it starts from neutral atoms. Every run is a single point at a structure that r²SCAN relaxed in our DFT code, in a cell that a learned potential had quenched. A defect's structure is a minimum from a search about one site. It needn't be the lowest there, nor its charge the stable one. The cell has one defect for about 100 O, and a uniform background cancels any charge. Its O are matched to the perfect film's by the least movement, which also names any vacant site, and a distance from the defect is from the nearest of that site and its H. The O K edge is the absorption of X-rays by one O's 1s electron, in the dipole approximation, as the mean of three polarisations. The cell is made self-consistent, without spin, with a whole 1s electron or half of one taken from that O and from the cell, in the meta-GGA r²SCAN or LAK. With that density held, the empty levels are found at four special k-points. A line's energy is its level, plus the cost in total energy of the whole hole in the same functional, plus one constant for each method, which puts crystalline ZnO's highest peak at 537.6 eV, the median of seven published spectra, which span 1.1 eV. Lines are Gaussians, 1 eV wide at half height, and there are no vibrations or excitations of a second electron. Everything is for 528 to 548 eV. The edge is where the cross-section first reaches 0.25 Mb, the mean energy is weighted by it, and a peak is a maximum that stands out by 3% of the highest. An initial-state shift is the depth of r²SCAN's 1s level with no hole, less the mean in the perfect cell. For that, the levels of the half of the atoms that lie furthest from the defect are aligned with the perfect cell's. The O is the hydroxyl's, or at a vacancy the one within 4 Å whose level the vacancy changes most, up or down. It's compared with the O at the same site of the perfect film. A film's spectrum would be the mean over all its O. The initial-state shifts aren't corrected for the charged defect's periodic images or background. In, Ga and Zn count as bonded to O within 2.65, 2.35 and 2.5 Å, and to H within 2.45, 2.2 and 2.25, and H to O within 1.3.", "film's_making": "The film is modelled by 8 cubic, periodic and stoichiometric cells of 168 atoms, with no surface and no hydrogen of their own. A learned potential cooled each from a melt, at 10 K/ps from 1,900 to 700 K, at no pressure. r²SCAN relaxed the cells to zero pressure, though a cube keeps a shear stress of about 1 GPa, and aged them: it put a vacancy (neutral, and +2) or a proton at each O, or a hydride beside each metal atom, relaxed, undid that and relaxed again, and kept any form that was over 0.04 eV lower with no O–O or metal–metal bond. A wider search can still find lower ones. A sputtered or ALD film isn't made so, and its structure may differ.", "known_errors": "At three sites in r²SCAN with a whole hole, a 3×3×3 mesh in place of the four k-points changed the cross-section by 1% on average, and moved the edge and peaks by at most 0.1 eV, though a faint peak can come or go. No larger cell was tried, and no second code has repeated a spectrum.", "lab_check": "Six measured peaks of crystalline β-Ga₂O₃, In₂O₃ and Mg(OH)₂ were compared with our nearest ones. On the scale that we had fixed beforehand, from the highest peaks of ZnO and MgO, r²SCAN's with a whole hole were 1.0 eV off on average, or 30% of the peaks' spacing, which misses our bar of 15%. That matched different peaks of MgO, so after seeing the spectra we set the scale here on ZnO alone. On it the miss is 0.5 eV (15%) with a whole hole in either functional, which is no fresh test. Half a hole does as well on the oxides, but gives no separate first peak in the hydroxide. The heights weren't checked, and we found no measured spectrum of a film like these or of a defect.", "series": "O K edges: added H atoms in amorphous InGaZnO₄", "cell": {"name": "cell 2, site 164", "atoms_with_no_defect": "In24 Ga24 Zn24 O96", "side_Å": 12.93, "film's_density_g/cm³": 5.84}, "charge": "+1", "hydrogen_is": "a hydroxyl", "atoms_within_4_Å_of_the_defect_or_described_below,_by_their_numbers_in_this_cell,_xyz_in_Å": "H 168: 0.00 0.00 0.00; O 107: 0.05 -0.39 -0.89; O 164: 0.70 0.66 2.01; O 154: -1.58 1.67 0.21; Zn 53: 1.14 -2.04 -0.61; O 149: -1.16 -1.40 1.66; Ga 29: -0.13 2.14 1.31; In 4: 1.13 0.58 -2.50; In 20: -2.23 0.82 -1.70; Zn 66: 2.48 -0.05 1.56; In 12: -2.69 0.11 1.44; O 159: 2.55 -1.84 0.69; O 87: 1.07 3.03 0.24; O 75: -0.64 1.66 -2.91; O 93: 1.79 -1.56 -2.49; O 130: -3.49 -0.31 -0.45; In 11: -0.28 -0.66 3.49; Ga 28: -1.26 -3.16 1.19; O 115: 0.02 -3.65 -0.28; O 109: 3.55 1.53 0.76", "about_this_form": ["The film doesn't go back once this defect is undone, so its changes include a lasting rearrangement."], "O": "atom 107", "is": "a hydroxyl's O", "neighbours_(and_how_many_O_each_metal_has)": "Zn at 2.00 Å (4 O), In at 2.17 Å (5 O); H at 0.970 Å", "from_the_defect_Å": 0.97, "in_the_perfect_film": "Ga at 1.84 Å (4 O), Zn at 1.95 Å (4 O), In at 2.07 Å (5 O)", "moved_from_there_Å": 0.75, "initial-state_shift_in_r²SCAN_eV": 0.59, "of_which_the_change_from_the_perfect_film_eV": 1.01, "absorption_in_the_perfect_film": {"cross-section_in_Mb_at_every_0.5_eV_from_528_eV": {"r²SCAN, whole hole": "0.00 0.00 0.00 0.00 0.00 0.01 0.05 0.13 0.27 0.48 0.67 0.77 0.77 0.80 0.81 0.76 0.75 0.69 0.71 0.91 1.02 0.92 0.75 0.62 0.49 0.41 0.37 0.36 0.36 0.36 0.37 0.39 0.41 0.40 0.38 0.37 0.40 0.44 0.47 0.47 0.43", "r²SCAN, half a hole": "0.00 0.00 0.00 0.00 0.01 0.04 0.09 0.17 0.30 0.47 0.61 0.69 0.72 0.77 0.78 0.81 0.77 0.74 0.87 1.04 1.12 1.14 1.07 0.88 0.66 0.53 0.49 0.47 0.44 0.44 0.46 0.48 0.48 0.46 0.44 0.45 0.48 0.52 0.53 0.50 0.47", "LAK, whole hole": "0.00 0.00 0.00 0.00 0.00 0.02 0.06 0.14 0.29 0.50 0.68 0.78 0.79 0.80 0.78 0.72 0.69 0.65 0.71 0.90 0.98 0.86 0.71 0.58 0.46 0.39 0.36 0.33 0.35 0.36 0.37 0.40 0.40 0.39 0.37 0.37 0.39 0.43 0.46 0.45 0.42"}, "peaks_in_eV_(and_Mb)": {"r²SCAN, whole hole": "534.8 (0.82), 537.9 (1.02), 544.0 (0.41), 547.2 (0.47)", "r²SCAN, half a hole": "535.5 (0.81), 538.4 (1.14), 543.7 (0.48), 546.9 (0.54)", "LAK, whole hole": "534.6 (0.80), 537.9 (0.98), 543.9 (0.40), 547.2 (0.46)"}, "edge_eV": {"r²SCAN, whole hole": 531.95, "r²SCAN, half a hole": 531.83, "LAK, whole hole": 531.89}, "mean_energy_eV": {"r²SCAN, whole hole": 538.85, "r²SCAN, half a hole": 539.11, "LAK, whole hole": 538.8}}, "absorption_with_the_defect": {"cross-section_in_Mb_at_every_0.5_eV_from_528_eV": {"r²SCAN, whole hole": "0.00 0.00 0.00 0.00 0.00 0.00 0.00 0.01 0.03 0.10 0.22 0.37 0.56 0.71 0.84 0.96 1.14 1.23 1.17 1.10 1.01 0.99 0.92 0.65 0.48 0.46 0.47 0.44 0.39 0.36 0.34 0.33 0.34 0.36 0.39 0.43 0.47 0.48 0.49 0.49 0.44", "r²SCAN, half a hole": "0.00 0.00 0.00 0.00 0.00 0.00 0.00 0.02 0.05 0.12 0.23 0.41 0.55 0.57 0.56 0.60 0.74 0.86 0.94 1.00 1.17 1.45 1.41 1.05 0.78 0.72 0.67 0.58 0.54 0.51 0.46 0.43 0.43 0.43 0.45 0.49 0.51 0.53 0.56 0.54 0.48", "LAK, whole hole": "0.00 0.00 0.00 0.00 0.00 0.00 0.00 0.01 0.03 0.10 0.21 0.35 0.54 0.72 0.89 1.02 1.19 1.28 1.16 1.04 0.94 0.92 0.89 0.67 0.48 0.44 0.45 0.43 0.38 0.35 0.33 0.30 0.32 0.36 0.40 0.43 0.47 0.48 0.48 0.47 0.42"}, "peaks_in_eV_(and_Mb)": {"r²SCAN, whole hole": "536.5 (1.23), 547.2 (0.50)", "r²SCAN, half a hole": "538.7 (1.49), 547.1 (0.56)", "LAK, whole hole": "536.4 (1.28), 546.5 (0.48)"}, "edge_eV": {"r²SCAN, whole hole": 533.11, "r²SCAN, half a hole": 533.07, "LAK, whole hole": 533.16}, "mean_energy_eV": {"r²SCAN, whole hole": 539.31, "r²SCAN, half a hole": 539.85, "LAK, whole hole": 539.27}}, "change_from_the_perfect_film_eV": {"edge": {"r²SCAN, whole hole": 1.16, "r²SCAN, half a hole": 1.24, "LAK, whole hole": 1.27}, "mean energy": {"r²SCAN, whole hole": 0.45, "r²SCAN, half a hole": 0.74, "LAK, whole hole": 0.47}}, "run_times": ["r²SCAN ground state, with core levels and field gradients, in VASP, 2 runs (168 to 169 atoms): 558 to 1,333 s each on 16 vCPUs (AMD EPYC, Intel Xeon).", "r²SCAN single point with a core hole, and its absorption at that density, in VASP, 2 runs (168 to 169 atoms): 1,951 to 2,058 s each on 16 vCPUs (Intel Xeon).", "r²SCAN single point with half a core hole, and its absorption at that density, in VASP, 2 runs (168 to 169 atoms): 1,927 to 2,271 s each on 16 vCPUs (Intel Xeon).", "LAK single point with a core hole, and its absorption at that density, in VASP, 2 runs (168 to 169 atoms): 2,280 to 2,599 s each on 16 vCPUs (AMD EPYC).", "LAK ground state, with core levels and field gradients, in VASP, 2 runs (168 to 169 atoms): 508 to 1,015 s each on 16 vCPUs (Intel Xeon)."]}